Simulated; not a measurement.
{"formula": "Ba2CaPd3O6", "space_group": "Fmmm", "property": "surface energy and band edges", "of": {"face": "(0 1 0)", "termination": "half a plane of Ba, with Ba at 0.21 Å beneath it as cut"}, "method": {"name": "r²SCAN on a slab, with HSE06 for the band edges that are marked so", "program": "dft", "known_error": "In our tests on ten faces, ionisation energies were on average 0.4 eV off in HSE06 and 0.8 in r²SCAN, and up to 1.1 and 1.7 too low (MgO), and seven faces' affinities 0.3 and 0.4 eV off on average, and up to 0.9 and 1.2; the surface energy is untested."}, "notes": ["The cut leaves half of one plane on each side, and a face that ends in a whole plane can have very different values.", "The cut breaks 24.3 Ba–O (2.76 to 2.83 Å) bonds per nm², for the two new faces together.", "The slab is bare and stoichiometric. A learned potential (PET-OMat) chose its cut and starting positions, from which r²SCAN relaxed it, with its middle held. A reconstruction may have been missed.", "The remaining notes are on the crystal's structure and ground state.", "In our tests on compounds of Rh, Ir, Pd, Pt or Au with oxygen or a halogen, the gap in r²SCAN was typically 30 to 50% narrower than HSE06's, which may itself be too wide."], "values": {"surface_energy_J_per_m2": 0.96, "ionisation_energy_eV": 1.88, "electron_affinity_eV": 0.17, "ionisation_energy_hse06_eV": 2.63, "electron_affinity_hse06_eV": -0.43, "tensile_surface_stress_averaged_over_directions_N_per_m": -0.2, "outer_atoms_move_out_from_slab_middle_A": {"Ba": -0.23}}, "structure": {"cell": {"a": 8.768, "b": 11.472, "c": 15.015}, "sites": [["Ba", "8f", 0.25, 0.25, 0.25], ["Ba", "8h", 0, 0.2319, 0], ["Ca", "8i", 0, 0, 0.3291], ["Pd", "8g", 0.3257, 0, 0], ["Pd", "16n", 0.1584, 0, 0.1516], ["O", "16m", 0, 0.1175, 0.1947], ["O", "32p", 0.1875, 0.1171, 0.3986]], "relaxed_in": "r²SCAN", "starting_structure": "a measured one from the Crystallography Open Database", "slab": {"atoms": 72, "thickness_A": 17.2, "surface_cell": {"a": 8.69, "b": 8.69, "gamma": 119.4}}}, "ground_state": {"method": "r²SCAN", "program": "dft", "energy_above_hull_meV_per_atom": 0, "magnetic_order": "none"}, "run_times": {"this_property": ["The learned potential PET-OMat, first guess at the structure, which DFT may not use (24 atoms): 11 s on 4 vCPUs (AMD EPYC).", "The learned potential PET-OMat, screening and relaxations of candidate slabs, 3 runs (at most 128 atoms): from 2.5 min (1 face) to 7.0 min (13 faces) on 16 vCPUs (AMD EPYC), summing to 13 min.", "r²SCAN relaxation in a fixed cell, 6 runs (cell with vacuum): from 13 s (48 atoms, 4 k-points, 5 steps) to 94 s (144 atoms, 4 k-points, 5 steps) on 16 vCPUs, summing to 5.9 min.", "r²SCAN single point, 9 runs: from 14 s (48 atoms, 4 k-points, cell with vacuum) to 71 s (96 atoms, 6 k-points, cell with vacuum) on 16 vCPUs, summing to 5.5 min.", "r²SCAN single point, 3 runs: from 14 s (24 atoms, 45 k-points) to 35 s (48 atoms, 4 k-points, cell with vacuum) on 4 vCPUs (Intel Xeon), summing to 65 s.", "r²SCAN single point with band energies, 3 runs (cell with vacuum): from 45 s (72 atoms, 9 k-points, bands at 20 k-points) to 4.7 min (144 atoms, 6 k-points, bands at 14 k-points) on 16 vCPUs, summing to 6.7 min.", "r²SCAN single point with band energies, 2 runs (24 atoms, bands at 1 k-point): 12 s (3×3×3 k-mesh) and 31 s (32 k-points) on 4 vCPUs (Intel Xeon).", "HSE06 single point with band energies (24 atoms, 32 k-points, bands at 5 k-points): 54 s on 16 vCPUs (AMD EPYC).", "HSE06 single point, 3 runs (4 k-points, cell with vacuum): from 78 s (48 atoms) to 6.8 min (96 atoms) on 16 vCPUs (Intel Xeon), summing to 9.4 min.", "Together these used 11 vCPU-hours.", "These runs were for 3 cuts of its faces together."]}}